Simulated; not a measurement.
{"formula": "CaMoO3", "space_group": "P-1", "property": "orbital make-up of the electronic states", "method": {"name": "r²SCAN+U (U = 2.7 eV on Mo), with Löwdin's projections of the states", "program": "our DFT code", "known_error": "In our tests on eleven compounds of Cr to Ni, VASP's U, which acts on other orbitals than our DFT code's, gave the d states 1 to 9 points more of the valence edge, in one made the lowest empty state another band's, and moved the d states' centre up by up to 0.4 eV and the anion's p down by up to 0.6 in the five where those were compared, while another choice of orbitals often changes a share by 10 to 60% of itself."}, "notes": ["Our DFT code projects the states on free atoms' orbitals, made orthogonal by Löwdin's method, and our own script averages over energy, so counts and shares are approximate.", "A shell's centre is the mean energy of the middle 80% of its filled states, over all its element's atoms, and its marks are the means around their 10% and 90% points. Its count includes its share of the bonds, so a formally empty shell has one too.", "What a shell has below the lowest energy that is counted, as in the 2s bands of N, O and F, is left out, so its count can be short.", "Energies are from the valence-band top, and states are counted down to −12 eV. A shell may have gaps between its marks, so its centre is a mean and needn't be a level. Weight in a distant band can pull a mark far out, and the centre too.", "The U lowers the filled states of the shell that it acts on and raises the empty ones, so these figures depend on its size.", "The shares of the highest filled and the lowest empty state are means over any states that are degenerate with them. Those within 0.3 eV can differ, since a flatter band nearby can outweigh that state.", "The rest of the states lies in shells that aren't named, such as most elements' outer s, or in no orbital, as between the atoms. Most metals' empty p shells aren't projected on, so their neighbours' counts and shares take in part of that weight.", "The empty d shell of Ca is projected on for the shares, and not for the counts.", "The d shell of Ca is wide enough to take in part of the neighbours' states, so its weight in the filled states can be too high.", "The remaining notes are on the crystal's structure and ground state.", "The gap in r²SCAN+U may be too narrow, but a U on Mo or W can also open a gap in a crystal that is really a metal.", "r²SCAN+U can choose the wrong magnetic order, or give one to a crystal that really has none."], "caution": "The crystal's structure or ground state is in some doubt; see the notes after the results.", "structure": {"cell": {"a": 5.436, "b": 5.628, "c": 7.87, "alpha": 89.78, "beta": 89.83, "gamma": 88.64}, "sites": [["Ca", "2i", 0.004, 0.5478, 0.2513], ["Ca", "2i", 0.4813, 0.0569, 0.2499], ["Mo", "1a", 0, 0, 0], ["Mo", "1b", 0, 0, 0.5], ["Mo", "1e", 0.5, 0.5, 0], ["Mo", "1h", 0.5, 0.5, 0.5], ["O", "2i", 0.102, 0.0376, 0.7547], ["O", "2i", 0.1924, 0.2905, 0.0524], ["O", "2i", 0.195, 0.2906, 0.4503], ["O", "2i", 0.2871, 0.8069, 0.046], ["O", "2i", 0.2978, 0.7947, 0.4474], ["O", "2i", 0.4074, 0.5384, 0.7438]], "relaxed_in": "r²SCAN+U (U = 2.7 eV on Mo)", "starting_structure": "a calculated one from the Materials Project"}, "values": {"filled_shells": {"Mo 4d": {"electrons_per_atom": 3.8, "centre_eV": -3.99, "lower_mark_eV": -6.4, "upper_mark_eV": -0.3}, "O 2p": {"electrons_per_atom": 5.1, "centre_eV": -3.97, "lower_mark_eV": -6.1, "upper_mark_eV": -2.1}}, "shares_within_0.3_eV_of_the_valence_band_top_percent": {"Mo 4d": 52, "O 2p": 43, "Ca 3d": 2, "the rest": 3}, "shares_within_0.3_eV_of_the_conduction_band_bottom_percent": {"Mo 4d": 68, "O 2p": 25, "Ca 3d": 2, "the rest": 4}, "shares_of_the_highest_filled_state_percent": {"Mo 4d": 50, "O 2p": 46, "Ca 3d": 1, "the rest": 3}, "shares_of_the_lowest_empty_state_percent": {"Mo 4d": 66, "O 2p": 28, "Ca 3d": 2, "the rest": 4}}, "ground_state": {"method": "r²SCAN+U", "program": "our DFT code", "energy_above_hull_meV_per_atom": 0, "magnetic_order": "antiferromagnetic"}, "notes_on_the_results": {"notes": ["The remaining notes are on the crystal's structure and ground state.", "The electrons with a U may settle in several states, and this is the lowest that a search found in this cell."]}, "run_times": {"this_property": ["Our DFT code, r²SCAN+U single point with density of states, 2 runs (40 atoms, 4×4×4 k-mesh, 7×7×7 k-mesh for the density of states, spin-polarised): 6.2 to 6.8 min each on 16 vCPUs (AMD EPYC).", "Of these, the runs added for the analysis of the shells (methods run: r²SCAN+U) used 1.8 vCPU-hours.", "Of these, the runs added for the analysis of the band edges (methods run: r²SCAN+U) used 1.7 vCPU-hours.", "A calculation may also rest on runs that weren't added for it."]}}